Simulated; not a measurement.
{"series": "HCO* → CH* + O* on Mo(110)", "what_changes": "the layer that covers the face", "about": "These values are gathered from the members' own records, and the series may have further members that aren't given here. A pair of members is compared in the methods that have both. The methods disagree on it if two put it in opposite orders, each by more than any stated margin, and it's otherwise too close to tell if one is within that margin. Signs are counted likewise. A percentage is null where the mean size is within the margin. Agreement between methods doesn't show that they're right.", "quantities": [{"quantity": "the top above the reactants, in eV", "methods_and_checks": ["Plane-wave PAW DFT. rev-vdW-DF2 made the structures and vibrations, from starts that learned potentials proposed, and r²SCAN+rVV10, optB88-vdW and RPBE are single points on those structures. optB88-vdW is close kin to rev-vdW-DF2, so their agreement shows little. RPBE has no dispersion, so it binds large fragments too weakly, to the slab and to each other. A star marks what is adsorbed. Energies are electronic, with no zero-point energy unless they say so. PET-MAD ran with D3 dispersion. A covered cell keeps its whole layer, and no barrier to getting through that is counted. Against 15 barriers of small molecules on Ru, Rh, Ir and NiAl, derived from measurements (three are those of functionals that match molecular beams, one of them RPBE), the mean absolute error was 0.41 eV (46% of the mean size) in rev-vdW-DF2, 0.50 (55%) in r²SCAN+rVV10, 0.35 (39%) in optB88-vdW and 0.16 (18%) in RPBE. On average rev-vdW-DF2 put the 7 from the gas 0.56 eV (77%) too low, the 5 splittings on the surface 0.29 eV (31%) too low and the 3 recombinations 0.28 eV (22%) too high. In rev-vdW-DF2, 29 differences between them of over 0.2 eV (0.87 on average) were 58% off, and 86% had the right sign. So rev-vdW-DF2 missed our pass mark (0.2 eV and 25%, with differences under 50% off and 85% right in sign). RPBE met it. Trends between faces are barely tested. No measured case had a halogen, a precursor or a large ligand, or was on Mo or a silicide. That check is of clean faces. Among spectators only two values were checked, water's binding among O on Ru and CO's barrier to burning among O on Rh (with 0.44 of a layer, against the measured 0.5), and the mean absolute error was 0.18 eV (20% of the mean size) in rev-vdW-DF2, 0.33 (37%) in r²SCAN+rVV10, 0.18 (21%) in optB88-vdW and 0.27 (30%) in RPBE. These are too few for a pass."], "members": [{"member": "none", "rev-vdW-DF2": 0.3, "r²SCAN+rVV10": 0.29, "optB88-vdW": 0.27, "RPBE": 0.33}, {"member": "O*, 12 in the cell, or 10.7 a nm²", "note": "Its own record lists doubts. ", "rev-vdW-DF2": 0.59, "r²SCAN+rVV10": 0.63, "optB88-vdW": 0.58, "RPBE": 0.65}], "agreement": {"margin": 0.05, "all methods but RPBE": {"on_each_member's_sign": {"agree": 2, "disagree": 0}, "on_each_pair's_order": {"agree": 1, "disagree": 0}}, "all methods": {"on_each_member's_sign": {"agree": 2, "disagree": 0}, "on_each_pair's_order": {"agree": 1, "disagree": 0}}, "r²SCAN+rVV10 against rev-vdW-DF2": {"on_each_member's_sign": {"agree": 2, "disagree": 0}, "on_each_pair's_order": {"agree": 1, "disagree": 0}, "mean_difference": 0.015, "mean_absolute_difference_as_percent_of_the_mean_size": 5.6, "mean_absolute_difference_in_changes_between_members_as_percent_of_their_mean_size": 17.2}, "optB88-vdW against rev-vdW-DF2": {"on_each_member's_sign": {"agree": 2, "disagree": 0}, "on_each_pair's_order": {"agree": 1, "disagree": 0}, "mean_difference": -0.02, "mean_absolute_difference_as_percent_of_the_mean_size": 4.5, "mean_absolute_difference_in_changes_between_members_as_percent_of_their_mean_size": 6.9}, "RPBE against rev-vdW-DF2": {"on_each_member's_sign": {"agree": 2, "disagree": 0}, "on_each_pair's_order": {"agree": 1, "disagree": 0}, "mean_difference": 0.045, "mean_absolute_difference_as_percent_of_the_mean_size": 10.1, "mean_absolute_difference_in_changes_between_members_as_percent_of_their_mean_size": 10.3}}}]}